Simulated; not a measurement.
{"formula": "Sr2TeF2", "space_group": "I4/mmm", "property": "point defect", "of": {"defect": "Te vacancy"}, "method": {"name": "r²SCAN supercell at one k-point, searched from several starting structures in PBEsol, corrected for its size, and set against HSE06's band edges", "program": "VASP 6.6.1, with our DFT code for the band edges and the permittivity, and pydefect 0.10.1 for the correction", "known_error": "Seven anion vacancies' levels were 0.6 eV from measured ones on average; formation energies were 0.5 eV off for Schottky and Frenkel pairs, nearly all in halides, and a like calculation of neutral oxygen vacancies was 0.8 eV off."}, "notes": ["Charges from +2 to 0 were calculated, in a supercell of 60 atoms whose images lie 11.8 Å apart. There, at one mean-value k-point, away from Γ, VASP relaxed six defect structures with PBEsol, and then, with r²SCAN, the best at each charge that the defect held. A relaxation stops, often at its first step in the second functional, once it is predicted to gain under 4 meV more in the first or 8 meV in the second, and that gain is counted. One that runs out of steps may have up to 50 meV left. The size correction (after Kumagai and Oba) uses a static permittivity of 10.7 to 11.8 by axis.", "The remaining notes are on the crystal's structure and ground state.", "The gap in r²SCAN is typically 20 to 30% too narrow, by our tests."], "caution": "Some of these results are doubtful; see the notes after them.", "values": {"host_band_gap_eV": 3.12, "stable_charges": [2, 1, 0], "further_charges_may_be_stable": true, "transition_levels": [{"charges": "+2/+1", "above_valence_band_eV": 1.53, "below_conduction_band_eV": 1.59}, {"charges": "+1/0", "above_valence_band_eV": 2.27, "below_conduction_band_eV": 0.85}], "formation_energy_with_fermi_level_at_valence_band_top_eV": {"+2": -3.29, "+1": -1.76, "0": 0.51}, "formation_energy_with_fermi_level_in_mid_gap_eV": -0.2, "growth_for_these_energies": {"favours_the_defect": "most", "chemical_potentials_from_elements_at_0_K_eV": {"Te": -4.08}, "in_equilibrium_with": ["the phases into which the crystal would decompose, in its place", "elemental Sr", "solid SrTe from the Materials Project"]}, "opposite_growth": {"chemical_potentials_from_elements_at_0_K_eV": {"Te": 0.0}, "in_equilibrium_with": ["the phases into which the crystal would decompose, in its place", "elemental Te"], "adds_to_formation_energy_eV": 4.08}, "unpaired_electrons": {"+2": 0, "+1": 1, "0": 0}, "capture_of_a_carrier": {"charge_before": 2, "captures": "electron", "zero_phonon_line_eV": 1.59, "relaxation_energy_eV": 0.65, "mean_phonon_energy_meV": 20, "huang_rhys_factor": 32.0, "classical_barrier_to_nonradiative_capture_eV": 0.34, "emission_peak_if_radiative_eV": 0.94, "emission_width_at_300_K_eV": 0.44}}, "structure": {"cell": {"a": 4.161, "c": 13.18}, "sites": [["Sr", "4e", 0, 0, 0.3534], ["Te", "2a", 0, 0, 0], ["F", "4d", 0, 0.5, 0.25]], "relaxed_in": "r²SCAN", "starting_structure": "a calculated one, made by putting other elements into a structure from the Materials Project or the Crystallography Open Database and relaxing it with the learned potential PET-OMat"}, "ground_state": {"method": "r²SCAN", "program": "our DFT code", "energy_above_hull_meV_per_atom": 16, "magnetic_order": "none"}, "notes_on_the_results": {"notes": ["Aligned by the mean electrostatic potential, HSE06's valence-band top lies 0.26 eV below r²SCAN's, and its conduction-band bottom 0.06 eV above r²SCAN's, whose gap is 2.81 eV with the supercell's settings. These values leave out spin–orbit coupling, which narrows the ground state's gap by 0.04 eV. Unless it is said below, a deep level stays put while those edges move, so its depth changes by that edge's shift.", "At a charge of +2, its 8 nearest Sr (at first 3.52 Å away) move about 0.15 Å outwards, its 8 nearest F (at first 3.90 Å away) move about 0.05 Å inwards, and its 4 nearest Te (at first 4.16 Å away) move about 0.35 Å inwards. At a charge of +1, with one unpaired electron, its 8 nearest Sr (at first 3.52 Å away) move about 0.05 Å outwards, its 8 nearest F (at first 3.90 Å away) move by under 0.05 Å on average, and its 4 nearest Te (at first 4.16 Å away) move about 0.15 Å inwards. At a charge of 0, its 8 nearest Sr (at first 3.52 Å away) move by under 0.05 Å on average, its 8 nearest F (at first 3.90 Å away) move by under 0.05 Å on average, and its 4 nearest Te (at first 4.16 Å away) move about 0.05 Å inwards.", "These energies put the crystal 16 meV per atom above its competing phases of other formulas, which is within the functional's error, so it is taken as level with them, which narrows the chemical potentials' range or fixes them.", "At a charge of +2 the defect can capture an electron from the conduction-band bottom, which frees 1.59 eV. The atoms then move, by 4.6 amu^½ Å in mass-weighted distance, and give 0.65 eV to phonons, so the emission peaks at 0.94 eV. Of that relaxation, 0.27 eV is the correction for the cell's size, mostly for the ions' polarisation beyond it. The motion and its forces are only those within the cell. By the forces that set off that motion, the phonons' mean energy is 20 meV, and so the Huang–Rhys factor is 32. That makes the band 0.27 eV wide at half its height in the cold, and 0.44 eV at 300 K. The two states' parabolas cross 0.34 eV up, which is the classical barrier to capture without light. Any error in HSE06's gap passes into these energies. Stiff modes rule the phonons' mean energy, so the Huang–Rhys factor is a lower bound. In our tests in GaN, this method's emission peaks were 0.15 to 0.9 eV too low.", "No run was made at a negative charge, since the search stops where PBEsol shows no level of the defect's own for more electrons, so such a state isn't ruled out.", "F₂ is taken as no richer than at 1000 K and 1 bar, and all else is at 0 K. With the Fermi level less than 1.76 eV above the valence-band top its energy is below zero, so it would form until it had pushed the Fermi level back.", "HSE06 often makes so wide a gap too narrow, by a few tenths of an eV or, in the widest, by over 2 eV, so levels may lie further from one edge or both than is given, and one just inside the true gap may be missed. The edges' error also passes into the formation energies of charged states, and of those with a shallow or localised carrier."]}, "run_times": {"this_property": ["Our DFT code, r²SCAN single point (5 atoms, 72 k-points): 5 s on 4 vCPUs (Intel Xeon).", "Our DFT code, HSE06 single point (5 atoms, 72 k-points): 7 s on 16 vCPUs (AMD EPYC).", "Our DFT code, r²SCAN single point with band energies (5 atoms, 147 k-points, bands at 4 k-points): 6 s on 4 vCPUs (Intel Xeon).", "Our DFT code, r²SCAN DFPT Γ-point phonons, permittivity and Born charges with their ground state (5 atoms, 72 k-points, 243-point k-mesh for the density and further k-points of its own for the field's response): 68 s on 4 vCPUs (Intel Xeon).", "pydefect, finite-size charge corrections, 8 runs: 1 to 3 s each on 4 vCPUs, summing to 18 s.", "Its runs, timed or not, include those on the perfect crystal, and any on an element, but not those behind its hull of competing phases."]}}